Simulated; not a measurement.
{"formula": "Tl2AuInBr6", "space_group": "P1", "property": "refractive index and optical absorption", "method": {"name": "r²SCAN+rVV10 by independent particles, moved to HSE06's gap, without excitons, local fields, phonons or spin–orbit coupling", "program": "dft", "known_error": "In our tests on 54 crystals with direct gaps over 1.2 eV, it missed the refractive index measured below the gap by 3% on average, while Abbe numbers were about a quarter too high, and absorption near the edge was often only half the measured."}, "notes": ["If p, d or f levels of Tl and Au form a band edge, spin–orbit coupling mixes them, which can brighten a weak or forbidden transition, though not one that parity forbids, and can shrink the spread between polarisations.", "The onsets share the error of HSE06's gap. In our tests on 150 semiconductors to which it gave 1 to 4 eV, HSE06 missed the measured gap by 0.3 eV on average, and was up to about 1 eV too narrow in ionic ones.", "In our tests on five halides of Tl or Pb, HSE06's gap with the coupling was 0.4 to 1.0 eV narrower than the measured one.", "The remaining notes are on the crystal's structure and ground state.", "In our tests on compounds of Rh, Ir, Pd, Pt or Au with oxygen or a halogen, the gap in r²SCAN+rVV10 was typically 30 to 50% narrower than HSE06's, which may itself be too wide."], "caution": "Some of these results are doubtful; see the notes after them.", "structure": {"cell": {"a": 7.535, "b": 7.428, "c": 7.564, "alpha": 59.45, "beta": 60.27, "gamma": 84.68}, "sites": [["Tl", "1a", 0, 0, 0], ["Tl", "1a", 0.3957, 0.481, 0.0914], ["Au", "1a", 0.2041, 0.728, 0.7704], ["In", "1a", 0.7211, 0.2336, 0.5382], ["Br", "1a", 0.0412, 0.0502, 0.4176], ["Br", "1a", 0.3966, 0.413, 0.5723], ["Br", "1a", 0.5458, 0.9666, 0.4709], ["Br", "1a", 0.5359, -0.0435, 0.998], ["Br", "1a", 0.8709, 0.4773, 0.0318], ["Br", "1a", 0.9387, 0.5314, 0.4817]], "relaxed_in": "r²SCAN+rVV10", "starting_structure": "a calculated one from the Alexandria database"}, "values": {"refractive_index_at_long_wavelengths": 2.19, "electronic_permittivity": 4.82, "refractive_index_at_589_nm": 2.31, "refractive_index_at_589_nm_by_polarisation": {"at 4° from c": 2.26, "at 33° from b": 2.28, "at 40° from a": 2.38}, "birefringence_at_long_wavelengths": 0.112, "birefringence_at_589_nm": 0.115, "abbe_number": 13, "onset_of_direct_absorption_at_1_per_μm_eV": 3.12, "onset_above_band_gap_eV": 0.36, "onset_of_direct_absorption_at_10_per_μm_eV": 3.63, "direct_absorption_at_589_nm_per_μm": 0, "efficiency_of_an_ideal_solar_cell_0.5_μm_thick_by_direct_absorption_percent": 2.9}, "ground_state": {"method": "r²SCAN+rVV10", "program": "dft", "energy_above_hull_meV_per_atom": 36, "magnetic_order": "none"}, "notes_on_the_results": {"notes": ["Every transition is moved up by 0.60 eV, which makes the least direct gap 3.06 eV, as in HSE06. The band gap in HSE06 is 2.76 eV, and without phonons nothing is absorbed between the two.", "The transition across r²SCAN+rVV10's least direct gap, at Γ, is weak: its Kane energy 2|p|²/m is 0.49 eV, as a mean over polarisations. The first transition at that point whose mean Kane energy is 1 eV or more lies 0.76 eV higher.", "Some polarisation reaches 1 per μm at 3.07 eV, and at 3.39 eV all of them do, a spread of 0.32 eV. The first polarisation lies at 4° from c and the last at 32° from a, 89° apart.", "Up to 10 eV, the mean ε₂, smoothed by 0.1 eV, has a peak of 8.1 at 6.3 eV.", "Sunlight (AM1.5G) offers 3.4 mA/cm² above the band gap of 2.76 eV, of which a film 500 nm thick on a mirror, with no reflection at its front, absorbs 1.3 by direct transitions. With only the radiative loss of a perfect absorber with that gap, a film's efficiency would be 2.9%. With so indirect a gap a real film also absorbs with a phonon's help, as silicon does, and could be far more efficient.", "Spin–orbit coupling, which is left out, narrows the least direct gap by 0.09 eV, and may move the onsets by as much."]}, "run_times": {"this_property": ["HSE06 single point with band energies (10 atoms, 3×3×3 k-mesh, bands at 8 k-points): 11 s on 16 vCPUs (AMD EPYC).", "r²SCAN+rVV10 single point with independent-particle optics (10 atoms, 4×4×4 k-mesh, 105 bands, k·p interpolation between the k-points): 2.1 min on 4 vCPUs (Intel Xeon).", "r²SCAN+rVV10 single point with independent-particle optics (10 atoms, 4×4×4 k-mesh, 1 k-point for the optics, 20 empty bands): 12 s on 16 vCPUs (AMD EPYC).", "Together these used 15 vCPU-minutes."]}}